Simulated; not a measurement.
{"subject": "A step of wet etching: the Sc–O bond of ScCl₂(H₂O)–OSc(OH)₂(H₂O), attacked in water by H₃PO₄, with 3 further water molecules", "context": "The cluster is a free molecule that stands for one site of Sc₂O₃, with no lattice to hold it. A metal starts with at most four neighbours here, fewer than it has in many solids, and so may react far more easily than its film. Its levels include its uptake of water, which is taken to be fast, so they aren't like for like with a nonmetal's. It can take up only the case's own few waters, which it shares with any second metal, so it may still have too few. The etchant is met in hot phosphoric acid. Clusters and etchants are crossed systematically, so this needn't be a workable etch, and one step's rate isn't a film's etch rate.", "cluster_smiles": "[OH][Sc]([OH])(<-[OH2])[O:2][Sc:1](<-[OH2])([Cl])[Cl]", "etchant_smiles": "[OH:3]P(O)(O)=O", "numbered_atoms": "1 is the centre, 2 leaves it, and 3 or an atom like it attacks. Protons on N, O, S and halogens are free to move, so the names are of the starting forms.", "total_charge": 0, "method": {"search": "A learned potential (OrbMol-v2), with a correction for the solvent that we fitted to DFT, searched at random for the complexes, intermediates and saddles, with protons passing directly or by way of the other molecules. It kept only paths on which the named etchant breaks the named bond, though a water may bind the centre too, and which leave the cluster's other bonds whole. So an attack by another of the molecules, on another bond or on a capping group may be faster. It also left out structures with a further bridge to a metal, which can be much lower. Most of that search ran on a quicker network that we taught to copy the potential, which then refined the lowest. A second search tried more of the waters on each metal, and other ways of sharing them and their protons, at the minima and saddles of the likelier paths, and a third did so again at those that then seemed to decide the barrier. DFT converged those that seemed clearly lower, and ωB97M-V chose among them. B3LYP-D4 binds each of a metal's ligands about 10 kJ/mol more weakly than ωB97M-V. That, and its liking for H₃O⁺, were then allowed for in choosing those forms, the paths and the side wells. All structures are closed shells, so no path by way of radicals, or of the solid's own electrons and holes, was searched.", "structures_and_vibrations": "B3LYP-D4 in PySCF, in a C-PCM continuum of water with SMD's radii (but at least 2 Å for metals), then converged the lowest candidates, followed each saddle downhill to both its ends by relaxations in short steps, and gave the vibrations, by differences of its forces. Its basis is def2-SVP on H to F, and def2-TZVP on heavier atoms without the main groups' f functions, with diffuse functions on N, chalcogens and halogens. Every structure, vibration and energy here is from DFT or beyond. ", "energies": "Final energies are single points by PySCF, in the def2-TZVPD basis with density fitting, in SMD's continuum of water at 25 °C, with SMD18's radii for Br and I and at least 2 Å for each metal. Elements past Kr have def2's scalar-relativistic core potentials, and there is no other relativity, no spin–orbit coupling and no counterpoise correction. The second continuum is C-PCM, with 1.2 times the van der Waals radii (1.32 Å for H, and at least 2.4 Å for metals) and no surface tensions. The values in a vacuum are on the same structures. There most ions with two or more negative charges don't bind their last electrons, which only the basis holds in. CCSD(T) is a composite estimate of its basis limit in a vacuum, with ωB97M-V's solvation energy added: Hartree–Fock in quadruple zeta, MP2's correlation extrapolated from triple and quadruple zeta (both by PySCF), and Psi4's DLPNO-CCSD(T) less its local MP2 in triple zeta, with its normal cut-offs, but for a tight one on pairs and looser ones on triples. The bases are jun-cc-pV(n+d)Z for H, B to F and Al to Cl, cc-pwCVnZ for the d block, and aug-cc-pwCVnZ less its highest diffuse shell for the heavier p block, with core potentials from Cu on. The d block's outer cores and the heavier p block's d shells are correlated, and other cores are frozen. On 14 small reactions of ours, the local approximation was 0.014 eV (0.6% of their mean size) from canonical CCSD(T) on average, and at most 0.04 eV (3%), and bound every complex a little too weakly.", "charges_and_bond_orders": "Charges, Wiberg's bond orders (both in intrinsic atomic orbitals) and frontier levels are ωB97M-V's in SMD. Atoms are numbered by their lines in that point's own structure, and angles are in degrees.", "free_energies": "A free energy adds to each method's energy the zero-point and thermal terms of a rigid rotor and harmonic oscillator, with Grimme's free-rotor entropy for soft modes, at 1 mol/L. Each state is the lowest arrangement that was found for it, with no symmetry number or entropy of conformers, so values are for one bond. Changes of conformer and of hydrogen bonds, the moves of protons away from an intermediate's centre or within the reactants' and products' complexes, and a metal's uptake of water are all taken to be fast.", "barriers_and_rates": "The barrier is the largest rise in free energy along the path, from the separate reactants, their complex, or any intermediate that is reached before that rise's top. B3LYP-D4, with estimated thermal terms, judges which minima off the path are so reached. But where such a minimum seemed deep enough to raise the barrier, and its way in lay within about 30 kJ/mol of that top, ωB97M-V at 25 °C settles it for all methods. Every method's barrier is along the path that is lowest by ωB97M-V, which needn't be its own lowest. Rates are Eyring's, with no tunnelling or recrossing. The continuum is that of pure water at 25 °C at every temperature, which is a rough stand-in for a hot or concentrated bath, and its own entropy is counted in the energy. Bringing molecules together costs a gas's entropy here, so a barrier from the separate reactants probably grows too fast with temperature, by roughly 15 kJ/mol in 100 K, and these rates give no reliable activation energy."}, "known_errors": "These calculations missed their check against measurements, in every method. On 31 measured rates of molecules in water, ωB97M-V's barriers are 13 kJ/mol (17%) off on average, which is over a hundredfold in rate. It orders 49 of 53 clearly different pairs of molecules' rates rightly, but its differences are about as far off as the measured ones are large. Against 19 etch rates of Si, Ge and their compounds, each taken as one site's barrier, it's 27 kJ/mol (30%) off, and orders only 16 of 21 clear pairs rightly, so it doesn't predict selectivities. Its 22 activation energies are 30 kJ/mol (51%) too low on average. No molecule tested an oxidation, fluoride's attack on Si, or any bond of Si or Ge but Si–O, and nothing tested HfO₂, ZrO₂, a low-k film or any III–V compound but AlN. For metals, ωB97M-V's barriers are 15 kJ/mol (29%) too low on average for eight exchanges on dissolved Al and Ga. Against nine etch rates of metals' oxides they are 44 (54%) too low, and order only 8 of 14 clear pairs rightly. In our own tests, three new searches in place of the one, with an earlier and less thorough way of following them up, moved 102 barriers by 4 kJ/mol (6%) on average, 13 of them by over 10, and by at most 26. Converging and vibrating the structures again in a triple-zeta basis on every atom moved 21 smaller cases' barriers by 1.2 kJ/mol (1.4%) on average, and by at most 4. The forces leave out the grid's response. Adding it, on a finer grid, moved 34 structures' free energies by 0.3 kJ/mol on average (0.4% of a typical barrier), and by at most 3.", "separate_reactants": {"about": "The zero of every level is the cluster alone at 1 mol/L, and the etchant together with its waters at 1 mol/L, each in the continuum. The cluster's form has OH(Sc) and OH(Sc)(Sc) in place of the named form's O(Sc)(Sc) and OH₂(Sc), since none was found that is clearly lower by ωB97M-V. Its metal has taken up no more water there, so the other levels include any that it then binds.", "cluster": {"centre": "Sc6", "centre's_charge": 1.25, "centre's_neighbours": [{"atoms": "Sc6–O5", "group": "OH(Sc), which leaves", "length_ang": 2.02, "bond_order": 0.55, "charge": -0.83, "hydrogen_bonds_accepted": 0}, {"atoms": "Sc6–O7", "group": "OH", "length_ang": 1.941, "bond_order": 0.75, "charge": -0.84, "hydrogen_bonds_accepted": 1, "angle_from_the_leaving_atom": 102}, {"atoms": "Sc6–Cl8", "group": "Cl", "length_ang": 2.382, "bond_order": 0.82, "charge": -0.51, "hydrogen_bonds_accepted": 0, "angle_from_the_leaving_atom": 112}, {"atoms": "Sc6–Cl9", "group": "Cl", "length_ang": 2.386, "bond_order": 0.81, "charge": -0.51, "hydrogen_bonds_accepted": 0, "angle_from_the_leaving_atom": 110}], "highest_filled_eV": -10.514, "lowest_empty_eV": 0.409}, "etchant_with_its_waters": {"molecules": "H₃PO₄ + 3 H₂O", "highest_filled_eV": -11.023, "imaginary_modes_counted_as_real_per_cm": ["14i"]}}, "mechanism": "binding first: the metal takes a new group, beside its waters or in place of one, and the bond breaks afterwards", "lowest_path_found": [{"point": "the reactants' complex", "molecules": "Sc₂H₁₄O₈Cl₂²⁺ + HPO₄²⁻", "free_energy_at_25_C_kJ_per_mol": {"ωB97M-V": -111.2, "PBE0-D3(BJ)": -101.4, "r²SCAN-D4": -110.4, "LC-ωPBE-D3(BJ)": -110.7, "ωB97M-V in C-PCM": -124.6}, "energy_without_thermal_terms_by_ωB97M-V_kJ_per_mol": -192.4, "centre": "Sc6", "centre's_charge": 1.25, "centre's_neighbours": [{"atoms": "Sc6–O5", "group": "OH(Sc), which leaves", "length_ang": 2.013, "bond_order": 0.57, "charge": -0.81, "hydrogen_bonds_accepted": 0}, {"atoms": "Sc6–O7", "group": "OH₂", "length_ang": 2.123, "bond_order": 0.4, "charge": -0.73, "hydrogen_bonds_accepted": 0, "angle_from_the_leaving_atom": 124}, {"atoms": "Sc6–Cl8", "group": "Cl", "length_ang": 2.39, "bond_order": 0.85, "charge": -0.49, "hydrogen_bonds_accepted": 0, "angle_from_the_leaving_atom": 109}, {"atoms": "Sc6–Cl9", "group": "Cl", "length_ang": 2.485, "bond_order": 0.65, "charge": -0.53, "hydrogen_bonds_accepted": 1, "angle_from_the_leaving_atom": 96}, {"atoms": "Sc6–O16", "group": "OH₂", "length_ang": 2.144, "bond_order": 0.38, "charge": -0.73, "hydrogen_bonds_accepted": 0, "angle_from_the_leaving_atom": 92}]}, {"point": "saddle 1", "what": "Between the two ends of its descents, Sc6–O12 forms.", "unstable_mode_per_cm": "80i", "that_mode_mostly_changes": ["Sc6–O12"], "free_energy_at_25_C_kJ_per_mol": {"ωB97M-V": -101.4, "PBE0-D3(BJ)": -88.5, "r²SCAN-D4": -99.4, "LC-ωPBE-D3(BJ)": -99.5, "ωB97M-V in C-PCM": -122.2}, "energy_without_thermal_terms_by_ωB97M-V_kJ_per_mol": -188.6, "centre": "Sc6", "centre's_charge": 1.23, "centre's_neighbours": [{"atoms": "Sc6–O5", "group": "OH(Sc), which leaves", "length_ang": 2.021, "bond_order": 0.57, "charge": -0.81, "hydrogen_bonds_accepted": 0}, {"atoms": "Sc6–O7", "group": "OH₂", "length_ang": 2.164, "bond_order": 0.36, "charge": -0.74, "hydrogen_bonds_accepted": 0, "angle_from_the_leaving_atom": 137}, {"atoms": "Sc6–Cl8", "group": "Cl", "length_ang": 2.381, "bond_order": 0.87, "charge": -0.47, "hydrogen_bonds_accepted": 0, "angle_from_the_leaving_atom": 110}, {"atoms": "Sc6–Cl9", "group": "Cl", "length_ang": 2.486, "bond_order": 0.65, "charge": -0.52, "hydrogen_bonds_accepted": 1, "angle_from_the_leaving_atom": 96}, {"atoms": "Sc6–O12", "group": "O(P)", "length_ang": 3.041, "bond_order": 0.07, "charge": -1.01, "hydrogen_bonds_accepted": 2, "angle_from_the_leaving_atom": 82}, {"atoms": "Sc6–O16", "group": "OH₂", "length_ang": 2.142, "bond_order": 0.38, "charge": -0.73, "hydrogen_bonds_accepted": 0, "angle_from_the_leaving_atom": 90}]}, {"point": "intermediate 1", "what": "an intermediate with the bond whole, and a new group other than water on the metal", "molecules": "Sc₂H₁₅PO₁₂Cl₂", "free_energy_at_25_C_kJ_per_mol": {"ωB97M-V": -166.2, "PBE0-D3(BJ)": -139.6, "r²SCAN-D4": -153.2, "LC-ωPBE-D3(BJ)": -159.1, "ωB97M-V in C-PCM": -192.9}, "energy_without_thermal_terms_by_ωB97M-V_kJ_per_mol": -252.4, "centre": "Sc6", "centre's_charge": 1.16, "centre's_neighbours": [{"atoms": "Sc6–O5", "group": "OH(Sc), which leaves", "length_ang": 2.066, "bond_order": 0.51, "charge": -0.8, "hydrogen_bonds_accepted": 0}, {"atoms": "Sc6–O7", "group": "OH₂", "length_ang": 2.242, "bond_order": 0.3, "charge": -0.7, "hydrogen_bonds_accepted": 0, "angle_from_the_leaving_atom": 176}, {"atoms": "Sc6–Cl8", "group": "Cl", "length_ang": 2.47, "bond_order": 0.7, "charge": -0.56, "hydrogen_bonds_accepted": 0, "angle_from_the_leaving_atom": 95}, {"atoms": "Sc6–Cl9", "group": "Cl", "length_ang": 2.51, "bond_order": 0.62, "charge": -0.55, "hydrogen_bonds_accepted": 1, "angle_from_the_leaving_atom": 93}, {"atoms": "Sc6–O12", "group": "O(P)", "length_ang": 2.059, "bond_order": 0.5, "charge": -0.96, "hydrogen_bonds_accepted": 1, "angle_from_the_leaving_atom": 91}, {"atoms": "Sc6–O16", "group": "OH₂", "length_ang": 2.197, "bond_order": 0.33, "charge": -0.73, "hydrogen_bonds_accepted": 0, "angle_from_the_leaving_atom": 92}], "imaginary_modes_counted_as_real_per_cm": ["16i"]}, {"point": "saddle 2", "what": "Between the two ends of its descents, H24 moves from O13 to O5.", "unstable_mode_per_cm": "356i", "that_mode_mostly_changes": ["O13–H24", "O5–H24"], "free_energy_at_25_C_kJ_per_mol": {"ωB97M-V": -132.7, "PBE0-D3(BJ)": -114.9, "r²SCAN-D4": -130.6, "LC-ωPBE-D3(BJ)": -129.3, "ωB97M-V in C-PCM": -141.5}, "energy_without_thermal_terms_by_ωB97M-V_kJ_per_mol": -227.6, "note": "By ωB97M-V, with the thermal terms, it lies under a neighbouring minimum, and so is no barrier from that side.", "centre": "Sc6", "centre's_charge": 1.15, "centre's_neighbours": [{"atoms": "Sc6–O5", "group": "OH₂(Sc), which leaves", "length_ang": 2.31, "bond_order": 0.24, "charge": -0.73, "hydrogen_bonds_accepted": 0}, {"atoms": "Sc6–O7", "group": "OH₂", "length_ang": 2.2, "bond_order": 0.33, "charge": -0.73, "hydrogen_bonds_accepted": 0, "angle_from_the_leaving_atom": 80}, {"atoms": "Sc6–Cl8", "group": "Cl", "length_ang": 2.433, "bond_order": 0.78, "charge": -0.53, "hydrogen_bonds_accepted": 0, "angle_from_the_leaving_atom": 177}, {"atoms": "Sc6–Cl9", "group": "Cl", "length_ang": 2.463, "bond_order": 0.71, "charge": -0.56, "hydrogen_bonds_accepted": 0, "angle_from_the_leaving_atom": 84}, {"atoms": "Sc6–O10", "group": "O(P)", "length_ang": 2.014, "bond_order": 0.61, "charge": -0.96, "hydrogen_bonds_accepted": 0, "angle_from_the_leaving_atom": 82}, {"atoms": "Sc6–O16", "group": "OH₂", "length_ang": 2.183, "bond_order": 0.33, "charge": -0.73, "hydrogen_bonds_accepted": 0, "angle_from_the_leaving_atom": 91}], "other_changing_bonds": [{"atoms": "O5–H24", "length_ang": 1.138, "bond_order": 0.47}, {"atoms": "O13–H24", "length_ang": 1.29, "bond_order": 0.34}]}, {"point": "intermediate 2", "what": "an intermediate with the bond whole, and a new group other than water on the metal", "molecules": "Sc₂H₁₅PO₁₂Cl₂", "free_energy_at_25_C_kJ_per_mol": {"ωB97M-V": -129.7, "PBE0-D3(BJ)": -111.2, "r²SCAN-D4": -126.2, "LC-ωPBE-D3(BJ)": -125.7, "ωB97M-V in C-PCM": -137.5}, "energy_without_thermal_terms_by_ωB97M-V_kJ_per_mol": -227.3, "centre": "Sc6", "centre's_charge": 1.14, "centre's_neighbours": [{"atoms": "Sc6–O5", "group": "OH₂(Sc), which leaves", "length_ang": 2.363, "bond_order": 0.21, "charge": -0.7, "hydrogen_bonds_accepted": 0}, {"atoms": "Sc6–O7", "group": "OH₂", "length_ang": 2.192, "bond_order": 0.34, "charge": -0.74, "hydrogen_bonds_accepted": 0, "angle_from_the_leaving_atom": 79}, {"atoms": "Sc6–Cl8", "group": "Cl", "length_ang": 2.426, "bond_order": 0.79, "charge": -0.52, "hydrogen_bonds_accepted": 0, "angle_from_the_leaving_atom": 177}, {"atoms": "Sc6–Cl9", "group": "Cl", "length_ang": 2.461, "bond_order": 0.71, "charge": -0.56, "hydrogen_bonds_accepted": 0, "angle_from_the_leaving_atom": 83}, {"atoms": "Sc6–O10", "group": "O(P)", "length_ang": 2.002, "bond_order": 0.63, "charge": -0.96, "hydrogen_bonds_accepted": 0, "angle_from_the_leaving_atom": 81}, {"atoms": "Sc6–O16", "group": "OH₂", "length_ang": 2.184, "bond_order": 0.33, "charge": -0.73, "hydrogen_bonds_accepted": 0, "angle_from_the_leaving_atom": 91}]}, {"point": "saddle 3", "what": "Between the two ends of its descents, Sc6–O5 breaks.", "unstable_mode_per_cm": "119i", "that_mode_mostly_changes": ["O5–Sc6"], "free_energy_at_25_C_kJ_per_mol": {"ωB97M-V": -119.9, "PBE0-D3(BJ)": -101.3, "r²SCAN-D4": -116.0, "LC-ωPBE-D3(BJ)": -114.8, "ωB97M-V in C-PCM": -142.1}, "energy_without_thermal_terms_by_ωB97M-V_kJ_per_mol": -216.4, "centre": "Sc6", "centre's_charge": 1.16, "centre's_neighbours": [{"atoms": "Sc6–O5", "group": "OH₂(Sc), which leaves", "length_ang": 3.106, "bond_order": 0.05, "charge": -0.69, "hydrogen_bonds_accepted": 0}, {"atoms": "Sc6–O7", "group": "OH", "length_ang": 2.017, "bond_order": 0.59, "charge": -0.84, "hydrogen_bonds_accepted": 2, "angle_from_the_leaving_atom": 84}, {"atoms": "Sc6–Cl8", "group": "Cl", "length_ang": 2.385, "bond_order": 0.86, "charge": -0.49, "hydrogen_bonds_accepted": 0, "angle_from_the_leaving_atom": 172}, {"atoms": "Sc6–Cl9", "group": "Cl", "length_ang": 2.489, "bond_order": 0.63, "charge": -0.58, "hydrogen_bonds_accepted": 0, "angle_from_the_leaving_atom": 73}, {"atoms": "Sc6–O12", "group": "O(P)", "length_ang": 2.035, "bond_order": 0.55, "charge": -0.98, "hydrogen_bonds_accepted": 0, "angle_from_the_leaving_atom": 77}, {"atoms": "Sc6–O15", "group": "OH₂", "length_ang": 2.239, "bond_order": 0.31, "charge": -0.73, "hydrogen_bonds_accepted": 0, "angle_from_the_leaving_atom": 73}]}, {"point": "the products' complex", "molecules": "ScH₅PO₆Cl₂⁻ + ScH₁₀O₆⁺", "free_energy_at_25_C_kJ_per_mol": {"ωB97M-V": -138.7, "PBE0-D3(BJ)": -117.2, "r²SCAN-D4": -132.3, "LC-ωPBE-D3(BJ)": -132.0, "ωB97M-V in C-PCM": -171.9}, "energy_without_thermal_terms_by_ωB97M-V_kJ_per_mol": -225.8, "centre": "Sc6", "centre's_charge": 1.14, "centre's_neighbours": [{"atoms": "Sc6–O5", "group": "OH(Sc), which leaves", "length_ang": 3.77, "bond_order": 0, "charge": -0.83, "hydrogen_bonds_accepted": 2}, {"atoms": "Sc6–O3", "group": "OH₂", "length_ang": 2.215, "bond_order": 0.31, "charge": -0.73, "hydrogen_bonds_accepted": 0}, {"atoms": "Sc6–O7", "group": "OH₂", "length_ang": 2.178, "bond_order": 0.35, "charge": -0.73, "hydrogen_bonds_accepted": 0}, {"atoms": "Sc6–Cl8", "group": "Cl", "length_ang": 2.439, "bond_order": 0.75, "charge": -0.54, "hydrogen_bonds_accepted": 0}, {"atoms": "Sc6–Cl9", "group": "Cl", "length_ang": 2.446, "bond_order": 0.74, "charge": -0.55, "hydrogen_bonds_accepted": 0}, {"atoms": "Sc6–O10", "group": "O(P)", "length_ang": 2.121, "bond_order": 0.47, "charge": -1.01, "hydrogen_bonds_accepted": 0}, {"atoms": "Sc6–O12", "group": "O(P)", "length_ang": 2.165, "bond_order": 0.37, "charge": -0.97, "hydrogen_bonds_accepted": 1}]}], "barrier": {"at_25_C_kJ_per_mol": {"ωB97M-V": 46.3, "r²SCAN-D4": 37.1, "LC-ωPBE-D3(BJ)": 44.3, "ωB97M-V in C-PCM": 55.4}, "range_over_the_methods_kJ_per_mol": 18.3, "that_range_as_percent_of_ωB97M-V's_barrier": 40, "by_ωB97M-V_it_runs": "from intermediate 1 to saddle 3", "its_parts_by_ωB97M-V_kJ_per_mol": {"energy_in_a_vacuum": -8.9, "the_continuum": 44.9, "zero_point_energy": 5.5, "thermal_enthalpy": -5.5, "minus_T_times_entropy": 10.2}, "the_same_rise_by_the_structures'_B3LYP-D4_kJ_per_mol": 39.6}, "rates": [{"celsius": 25, "barrier_by_ωB97M-V_kJ_per_mol": 46.3, "log10_of_the_rate_per_second_with_1_mol_per_L_of_etchant": {"ωB97M-V": 4.7, "PBE0-D3(BJ)": 6.1, "r²SCAN-D4": 6.3, "LC-ωPBE-D3(BJ)": 5.0, "ωB97M-V in C-PCM": 3.1}}, {"celsius": 80, "barrier_by_ωB97M-V_kJ_per_mol": 48.1, "log10_of_the_rate_per_second_with_1_mol_per_L_of_etchant": {"ωB97M-V": 5.8, "PBE0-D3(BJ)": 6.9, "r²SCAN-D4": 7.1, "LC-ωPBE-D3(BJ)": 6.1, "ωB97M-V in C-PCM": 4.4}}, {"celsius": 160, "barrier_by_ωB97M-V_kJ_per_mol": 50.8, "log10_of_the_rate_per_second_with_1_mol_per_L_of_etchant": {"ωB97M-V": 6.8, "PBE0-D3(BJ)": 7.8, "r²SCAN-D4": 7.9, "LC-ωPBE-D3(BJ)": 7.1, "ωB97M-V in C-PCM": 5.7}}], "net_reaction": {"about": "That bond's reaction with the neutral reagent, between separate molecules in the continuum with no explicit water, each at 1 mol/L but for water, which is pure. The form of [OH][Sc]([OH])(<-[OH2])[O][Sc](<-[OH2])([Cl])[Cl] that is used has OH(Sc) and OH(Sc)(Sc) in place of the named form's O(Sc)(Sc) and OH₂(Sc), since none was found that is clearly lower by ωB97M-V. Against eight measured equilibria, ωB97M-V's net reactions are 28 kJ/mol (109%) too favourable for the four in which HF replaces a borate's OH, and 6 (47%) off on average for the rest.", "smiles": "O=P(O)(O)O + [OH][Sc]([OH])(<-[OH2])[O][Sc](<-[OH2])([Cl])[Cl] >> O=P(O)(O)[O][Sc](<-[OH2])([Cl])[Cl] + [OH][Sc]([OH])([OH])<-[OH2]", "free_energy_at_25_C_kJ_per_mol": {"ωB97M-V": 7.4, "PBE0-D3(BJ)": 9.1, "r²SCAN-D4": 8.5, "LC-ωPBE-D3(BJ)": 8.7, "CCSD(T)": 6.8, "ωB97M-V in C-PCM": 11.5}, "energy_without_thermal_terms_by_ωB97M-V_kJ_per_mol": 9.2}, "other_saddles_or_held_points": {"about": "These are the structures' own B3LYP-D4 energies, with no thermal terms, above the reactants' complex. None is on the paths above.", "list": [{"between": ["intermediate 1", "an intermediate with the bond whole, and a new group other than water on the metal"], "is_a_saddle": true, "energy_kJ_per_mol": -27.4, "changing_bonds_ang": ["Sc–O 2.92"]}, {"between": ["an intermediate with the bond whole, and a new group other than water on the metal", "an intermediate with the bond whole, and a new group other than water on the metal"], "is_a_saddle": true, "energy_kJ_per_mol": -9.7, "changing_bonds_ang": ["O–H 1.21", "O–H 1.02", "O–H 1.21", "O–H 1.57"]}, {"between": ["the products' complex", "intermediate 1"], "is_a_saddle": false, "energy_kJ_per_mol": -8.8, "changing_bonds_ang": ["O–Sc 3.56"]}, {"between": ["the products' complex", "an intermediate with the bond whole, and a new group other than water on the metal"], "is_a_saddle": true, "energy_kJ_per_mol": -1.2, "changing_bonds_ang": ["O–Sc 3.22"]}, {"between": ["an intermediate with the bond whole, and a new group other than water on the metal", "an intermediate with the bond whole, and a new group other than water on the metal"], "is_a_saddle": true, "energy_kJ_per_mol": -0.6, "changing_bonds_ang": ["O–H 1.64", "O–H 1.25", "O–H 1.18"]}, {"between": ["the products' complex", "an intermediate with the bond whole, and a new group other than water on the metal"], "is_a_saddle": true, "energy_kJ_per_mol": 1.5, "changing_bonds_ang": ["O–Sc 3.29"]}, {"between": ["the reactants' complex", "an intermediate with the bond whole, and a new group other than water on the metal"], "is_a_saddle": true, "energy_kJ_per_mol": 20.1, "changing_bonds_ang": ["Sc–O 3.15"]}, {"between": ["an intermediate with the bond whole, and a new group other than water on the metal", "an intermediate with the bond whole, and a new group other than water on the metal"], "is_a_saddle": true, "energy_kJ_per_mol": 21.4, "changing_bonds_ang": ["Sc–O 2.87"]}, {"between": ["intermediate 1", "an intermediate with the bond whole, and a new group other than water on the metal"], "is_a_saddle": true, "energy_kJ_per_mol": 30.7, "changing_bonds_ang": ["O–H 1.25", "O–H 1.18", "O–H 1.02"]}]}, "starts_in_the_search": 9875, "series": ["MCl₂(H₂O)–OM(OH)₂(H₂O), in which what changes is the element M", "ScCl₂(H₂O)–OSc(OH)₂(H₂O) with each etchant"], "structures_ang": {"the separate cluster": ["O -2.314 0.552 -1.562", "Sc -1.443 -0.101 0.030", "O -0.440 1.505 1.011", "O -2.602 -1.043 1.239", "O 0.221 -1.228 -0.477", "Sc 2.144 -0.609 -0.476", "O 2.006 1.182 0.260", "Cl 3.075 -0.591 -2.668", "Cl 3.469 -2.011 0.927", "H -3.258 0.602 -1.764", "H 0.554 1.505 0.791", "H 0.056 -2.152 -0.730", "H -3.563 -1.149 1.247", "H -0.527 1.613 1.972", "H 2.623 1.925 0.199"], "the reactants' complex": ["O 1.708 -0.915 -1.216", "Sc 1.863 0.298 0.527", "O 3.159 1.816 -0.461", "O 0.288 1.457 -0.481", "O 0.427 -0.721 1.677", "Sc -1.537 -0.456 2.031", "O -2.873 0.433 0.642", "Cl -2.114 -1.603 4.047", "Cl -1.306 1.793 3.061", "O -2.569 -0.800 -3.735", "P -1.629 -0.904 -2.411", "O -1.792 0.418 -1.634", "O -2.214 -2.087 -1.660", "O -0.194 -1.083 -2.884", "O 3.428 -0.616 1.181", "O -2.053 -2.182 0.868", "O 1.703 1.849 2.102", "H 0.925 -0.978 -1.884", "H 2.817 2.309 -1.225", "H -0.503 1.044 -0.958", "H -2.278 -0.109 -4.353", "H -2.508 0.422 -0.328", "H -3.191 1.333 0.813", "H -2.112 -2.135 -0.162", "H -0.041 2.253 -0.038", "H 4.081 1.593 -0.668", "H 0.800 1.942 2.483", "H 4.348 -0.778 0.939", "H 0.777 -1.568 2.000", "H 2.196 -1.751 -1.258", "H 2.008 2.749 1.900", "H -1.615 -3.020 1.085"], "saddle 1": ["O 1.879 -0.801 -1.412", "Sc 1.979 0.345 0.394", "O 3.299 1.841 -0.610", "O 0.432 1.584 -0.558", "O 0.429 -0.743 1.331", "Sc -1.524 -0.472 1.777", "O -3.293 0.257 0.765", "Cl -2.012 -1.471 3.882", "Cl -1.264 1.843 2.645", "O -2.657 -0.556 -3.391", "P -1.536 -0.849 -2.249", "O -1.685 0.247 -1.173", "O -1.923 -2.219 -1.717", "O -0.172 -0.781 -2.916", "O 3.483 -0.547 1.140", "O -1.993 -2.322 0.804", "O 1.799 1.864 2.000", "H 1.049 -0.804 -2.020", "H 2.959 2.312 -1.388", "H 0.168 2.423 -0.154", "H -2.495 0.268 -3.879", "H -2.870 0.334 -0.158", "H -3.646 1.131 0.997", "H -2.796 -2.794 1.074", "H -0.421 1.097 -0.815", "H 4.208 1.578 -0.829", "H 2.359 1.734 2.782", "H 4.356 -0.812 1.445", "H 0.738 -1.638 1.551", "H 2.252 -1.695 -1.426", "H 0.878 1.961 2.336", "H -1.981 -2.314 -0.232"], "intermediate 1": ["O 1.948 -0.954 -1.329", "Sc 2.074 0.263 0.440", "O 3.550 1.692 -0.423", "O 0.755 1.545 -0.846", "O 0.473 -0.657 1.399", "Sc -1.571 -0.397 1.235", "O -3.777 -0.161 0.918", "Cl -2.079 -1.226 3.506", "Cl -1.468 2.022 1.898", "O -2.543 -0.002 -3.055", "P -1.504 -0.832 -2.132", "O -1.404 -0.044 -0.786", "O -2.165 -2.174 -1.918", "O -0.154 -0.843 -2.818", "O 3.531 -0.664 1.287", "O -1.875 -2.486 0.627", "O 1.708 1.854 1.950", "H 1.118 -0.926 -1.923", "H 3.343 2.191 -1.230", "H 0.570 2.440 -0.523", "H -2.196 0.855 -3.352", "H -4.054 0.325 0.124", "H -4.362 0.137 1.634", "H -2.554 -3.009 1.078", "H -0.124 1.086 -0.916", "H 4.486 1.442 -0.488", "H 0.744 2.029 2.055", "H 4.494 -0.687 1.219", "H 0.744 -1.132 2.200", "H 2.229 -1.881 -1.275", "H 2.124 2.720 1.809", "H -2.061 -2.524 -0.366"], "saddle 2": ["O 1.548 0.459 0.917", "Sc 1.010 -0.092 -0.958", "O 3.057 0.099 -1.725", "O 0.995 -2.067 -0.849", "O -1.102 -0.002 -0.367", "Sc -1.874 -0.997 1.569", "O -1.163 -2.766 0.473", "Cl -2.701 -2.151 3.545", "Cl -4.017 -1.057 0.355", "O -1.867 0.915 2.201", "P -1.356 2.314 1.751", "O 0.195 2.379 2.146", "O -1.423 2.326 0.195", "O -2.050 3.456 2.413", "O 0.318 -0.256 -3.071", "O 0.155 -1.144 2.361", "O 0.781 2.096 -1.400", "H 2.487 0.546 1.139", "H 3.675 -0.644 -1.627", "H 1.198 -2.672 -1.576", "H -0.327 -2.573 -0.070", "H 3.569 0.904 -1.540", "H -1.785 -3.211 -0.123", "H -1.335 1.098 -0.188", "H 0.747 1.674 1.681", "H 0.613 2.400 -2.306", "H 0.438 0.469 -3.705", "H 0.489 -1.077 -3.560", "H 0.559 -2.024 2.394", "H 0.804 -0.542 1.862", "H 0.036 2.448 -0.849", "H -1.677 -0.309 -1.087"], "intermediate 2": ["O 1.584 0.399 0.869", "Sc 0.968 -0.035 -1.001", "O 3.013 0.262 -1.701", "O 0.871 -2.016 -0.972", "O -1.172 0.003 -0.393", "Sc -1.877 -1.073 1.589", "O -1.218 -2.779 0.380", "Cl -2.604 -2.299 3.552", "Cl -4.064 -1.094 0.462", "O -1.825 0.816 2.250", "P -1.347 2.245 1.843", "O 0.225 2.295 2.169", "O -1.502 2.353 0.309", "O -2.005 3.333 2.629", "O 0.462 -0.097 -3.152", "O 0.189 -1.249 2.276", "O 0.564 2.147 -1.382", "H 2.519 0.476 1.105", "H 3.304 -0.054 -2.572", "H 1.066 -2.577 -1.736", "H -0.400 -2.558 -0.187", "H 3.768 0.159 -1.099", "H -1.864 -3.194 -0.210", "H -1.429 1.012 -0.190", "H 0.759 1.606 1.670", "H -0.143 2.462 -0.754", "H 0.548 0.672 -3.737", "H 0.619 -0.884 -3.697", "H 0.590 -2.131 2.267", "H 0.829 -0.633 1.786", "H 1.322 2.740 -1.263", "H -1.752 -0.308 -1.109"], "saddle 3": ["O 2.018 -2.997 0.563", "Sc 1.434 -1.190 0.725", "O 2.405 -0.439 -1.062", "O 0.009 -1.336 2.367", "O -0.370 -1.299 -0.471", "Sc -0.833 1.330 -2.059", "O 1.058 1.744 -1.492", "Cl -1.442 3.208 -3.399", "Cl -0.091 -0.400 -3.687", "O -2.706 -0.379 0.446", "P -2.243 0.987 0.946", "O -1.622 1.770 -0.236", "O -3.515 1.836 1.454", "O -1.312 0.935 2.141", "O -2.734 0.153 -2.163", "O 1.203 1.007 1.071", "O 3.103 -0.818 2.092", "H -0.421 -1.668 -1.367", "H 2.477 -1.035 -1.823", "H 0.338 -1.514 3.262", "H -1.296 -1.132 -0.130", "H 1.560 2.486 -1.858", "H 1.964 0.414 -1.386", "H 1.152 1.479 0.196", "H -0.582 -0.524 2.421", "H -4.201 1.957 0.776", "H 3.873 -1.406 2.155", "H -2.931 -0.179 -1.243", "H 0.336 1.177 1.516", "H 2.729 -3.635 0.693", "H 3.408 0.079 2.306", "H -2.763 -0.614 -2.755"], "the products' complex": ["O 2.303 -2.564 1.459", "Sc 1.506 -0.845 1.047", "O -1.304 -1.362 -1.598", "O -0.535 -1.335 1.609", "O 1.202 -1.084 -0.956", "Sc -1.842 0.652 -2.345", "O 0.311 0.676 -2.672", "Cl -2.043 2.888 -3.300", "Cl -2.875 -0.531 -4.220", "O -3.501 0.607 -1.025", "P -2.742 1.081 0.236", "O -1.350 1.397 -0.372", "O -3.413 2.435 0.773", "O -2.704 0.152 1.411", "O 0.815 1.245 1.019", "O 1.844 -0.276 3.218", "O 3.485 0.122 0.720", "H 0.798 0.068 -2.022", "H -0.340 -1.415 -1.300", "H -1.345 -0.743 1.528", "H 1.766 -1.727 -1.412", "H 0.780 1.524 -2.683", "H -1.458 -2.108 -2.198", "H 1.815 -0.984 3.881", "H -0.837 -2.232 1.400", "H -3.527 3.117 0.088", "H 4.239 -0.459 0.526", "H 1.426 1.962 0.794", "H 1.314 0.452 3.583", "H 2.690 -2.946 2.257", "H 3.544 0.856 0.087", "H -0.019 1.377 0.469"]}, "run_times": ["search by a learned potential (OrbMol-v2) plus a model of solvation (32 atoms): 877 s on 32 vCPUs (AMD EPYC).", "convergence of saddles, with the descents to their ends, by B3LYP-D4 in C-PCM water, in PySCF, 13 runs (32 atoms): 767 to 3,186 s each on 16 vCPUs (AMD EPYC, Intel Xeon).", "relaxation of the lowest candidates by B3LYP-D4 in C-PCM water, in PySCF, 8 runs (32 atoms): 681 to 2,782 s each on 16 vCPUs (AMD EPYC, Intel Xeon).", "search by a learned potential (OrbMol-v2) plus a model of solvation, 9 runs (13 to 32 atoms): 83 to 3,258 s each on 16 vCPUs (AMD EPYC, Intel Xeon).", "vibrations by B3LYP-D4 in C-PCM water, in PySCF, 14 runs (32 atoms): 721 to 1,690 s each on 32 vCPUs (AMD EPYC, Intel Xeon).", "def2-TZVPD single points in PySCF, in four functionals in SMD water, and in ωB97M-V also in C-PCM and a vacuum, 13 runs (32 atoms): 902 to 1,452 s each on 16 vCPUs (AMD EPYC, Intel Xeon).", "relaxed scan of a bond by B3LYP-D4 in C-PCM water, in PySCF (32 atoms): 2,148 s on 16 vCPUs (AMD EPYC).", "relaxation of the lowest candidates by B3LYP-D4 in C-PCM water, in PySCF, 3 runs (13 to 15 atoms): 327 to 522 s each on 8 vCPUs (AMD EPYC, Intel Xeon).", "vibrations by B3LYP-D4 in C-PCM water, in PySCF, 5 runs (13 to 17 atoms): 210 to 399 s each on 16 vCPUs (AMD EPYC, Intel Xeon).", "def2-TZVPD single points in PySCF, in four functionals in SMD water, and in ωB97M-V also in C-PCM and a vacuum, 7 runs (8 to 17 atoms): 127 to 626 s each on 4 vCPUs (AMD EPYC, Intel Xeon).", "relaxation of the lowest candidates by B3LYP-D4 in C-PCM water, in PySCF, 4 runs (8 to 17 atoms): 66 to 276 s each on 4 vCPUs (AMD EPYC, Intel Xeon).", "search by a learned potential (OrbMol-v2) plus a model of solvation, 2 runs (8 to 10 atoms): 161 to 258 s each on 4 vCPUs (AMD EPYC).", "vibrations by B3LYP-D4 in C-PCM water, in PySCF, 2 runs (8 to 10 atoms): 79 to 135 s each on 4 vCPUs (AMD EPYC)."]}